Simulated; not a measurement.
{"material": "amorphous SiO₂/largely crystalline HfO₂ with an oxide layer of 50% Ga and 50% Li", "family": "dipole layers between amorphous silica and largely crystalline hafnia", "design": {"dopant": "Li", "codopant": "Ga", "share": 50}, "added_cations_1e14_per_cm2": {"Ga": 3.63, "Li": 3.63}, "method": "Learned potentials made this structure. NEP89 quenched the two films, and PET-MAD relaxed them, and then, with every mass set to 25 u, melted the middle of the stack at 5000 K, held it at 3200 K for 4.5 ps, cooled it to 1400 K in 9 ps and then to 100 K, and relaxed it. r²SCAN at 500 eV (PAW, Γ point, dipole correction) then relaxed it for up to 12 steps, towards 0.12 eV/Å. Atoms tagged 0 stayed where the potentials put them, and those tagged 2 moved as one body. The undoped stacks' and crystalline oxides' values were calculated beforehand in the DFT code, with the same PAW files. A threshold shift is the vacuum step of a blank, which is the same stack with a layer of HfO₂, less this stack's.", "check_against_measurements": "This method missed its check: for six elements, differences between mean shifts were 0.32 V off, where 0.25 was allowed and predicting no change gives 0.44. That supports a large change's direction, and not its size. The other quantities are unchecked. No measured shift was compared for Ga. No measured shift was compared for Li.", "limits": "There is no silicon channel, gate metal or fixed charge, and the layer was put at the interface by hand. The potentials have no explicit long-range electrostatics. PET-MAD's energies favour large dipoles more than r²SCAN's do, so it probably exaggerates differences between layers. The slab's free faces can set its gap. The melt's height is fixed by an assumed volume for each oxide, which the added thickness mostly repeats.", "note": "This is one small glass. Its step scatters from glass to glass by 0.6 to 1.2 V, depending on the layer, so only the mean of many is a prediction. A state's shares are as the DFT code divides it among the atoms, and another division would give other shares.", "zero_of_the_shifts": "The blank only adds HfO₂ to HfO₂, which should shift nothing, yet its vacuum step lies 0.26 ± 0.05 V from that of the stack with no layer, for an unknown cause. So the zero of these shifts is unsure by about that much, and those from the blank were mostly more negative than the measured ones.", "threshold_shift_of_all_cells_V": {"mean": -0.603, "standard_error": 0.082, "cells": 127, "mean_from_the_stack_with_no_layer": -0.336}, "r2SCAN": {"vacuum_step_hafnia_less_silica_eV": -0.448, "slab_gap_eV": 4.458, "highest_filled_state_shares": {"O": 0.95, "Si": 0.0, "Hf": 0.04, "Li": 0.0, "Ga": 0.01}, "lowest_empty_state_shares": {"O": 0.63, "Si": 0.15, "Hf": 0.06, "Li": 0.05, "Ga": 0.1}, "threshold_shift_V": -0.941, "largest_force_left_eV_per_angstrom": 0.056, "dopants": {"Ga": {"effective_coordination_number": 4.04, "oxygen_bond_angstrom": 1.856, "share_of_its_oxygens_on_Si": 0.29, "share_of_its_oxygens_on_Hf": 0.71}, "Li": {"effective_coordination_number": 3.05, "oxygen_bond_angstrom": 2.011, "share_of_its_oxygens_on_Si": 0.58, "share_of_its_oxygens_on_Hf": 0.58}}, "Si_O_Si_bridges": 45, "oxygens_on_one_Si": 7, "O_O_bonds": 0}, "structure_from_the_learned_potentials": {"cell_angstrom": [10.5, 10.5, 28.0], "elements": "O O O Si O O Si Si O O O O O O Si O O Si Si O O O Si O O Si Si Si Si O O O Si Si O O O O O O O O O Si O Si O O O O O O Si Si Si O Si O Si O Si O O Si O Si Si O O O O O O O Hf O O O Hf O O O Hf O O O O Hf Hf Hf O Hf Hf Hf O Hf Hf O Hf O Hf Hf O O O Hf Hf O O O O O Hf O O O Hf O O O Hf Hf O Hf O Hf Hf O O O O O O O O O Hf O O O O O O O Li Li O Li Ga O Ga O O O O Ga Li O Ga O", "tags": "0010101110110011100001100000111101010111100011001100110001111111000011002121222112111212221121211121112122122111121222122221211111122211222212121111111111111111", "positions_angstrom": [[1.993, 1.491, 8.9], [4.124, 2.274, 7.504], [3.594, 9.255, 10.375], [9.264, 4.665, 5.979], [8.922, 8.932, 9.998], [5.684, 2.677, 5.472], [4.808, 10.056, 9.545], [3.61, 4.121, 11.194], [8.115, 0.75, 10.581], [8.797, 4.752, 7.534], [9.942, 7.04, 11.493], [0.997, 5.908, 9.943], [2.145, 7.383, 7.964], [10.11, 0.345, 8.656], [6.423, 5.359, 10.573], [3.659, 0.251, 12.477], [3.27, 3.677, 9.71], [0.971, 0.713, 7.893], [4.201, 2.12, 5.898], [4.209, 0.537, 5.536], [8.827, 8.846, 5.989], [3.669, 2.762, 12.082], [8.648, 10.358, 9.298], [0.707, 1.694, 6.61], [6.186, 9.282, 5.968], [2.077, 8.446, 6.731], [9.853, 7.606, 6.299], [4.667, 9.713, 6.356], [4.543, 1.434, 11.743], [7.748, 8.296, 12.261], [7.735, 4.995, 11.446], [6.647, 4.721, 9.091], [0.854, 7.152, 8.928], [8.882, 3.847, 11.317], [7.365, 2.613, 7.603], [5.083, 4.711, 11.172], [4.688, 10.034, 7.945], [5.313, 8.767, 12.33], [2.835, 8.13, 12.743], [0.906, 8.464, 9.897], [6.081, 1.574, 12.169], [10.065, 7.369, 7.925], [2.804, 2.816, 5.325], [7.881, 3.848, 8.521], [4.603, 1.079, 10.132], [7.69, 1.234, 12.118], [1.689, 9.894, 7.336], [1.978, 3.761, 7.602], [10.35, 4.402, 11.708], [6.238, 6.945, 10.475], [3.549, 8.567, 6.056], [7.71, 10.076, 7.992], [1.348, 6.126, 14.742], [0.733, 5.762, 11.601], [2.926, 2.761, 8.471], [8.186, 3.61, 5.306], [1.425, 3.113, 6.216], [6.199, 9.423, 10.091], [10.173, 8.615, 10.974], [0.254, 9.617, 12.033], [6.485, 8.315, 11.298], [8.522, 2.621, 12.298], [7.902, 0.399, 13.495], [3.812, 9.183, 12.032], [9.304, 6.249, 5.563], [7.235, 2.443, 5.981], [7.643, 9.903, 6.382], [7.726, 0.898, 5.69], [8.816, 3.364, 9.756], [2.573, 5.256, 11.81], [0.268, 4.088, 5.646], [0.856, 7.983, 5.747], [8.356, 4.77, 22.641], [6.75, 10.249, 16.85], [1.812, 3.017, 22.265], [5.984, 4.474, 15.354], [8.354, 1.271, 22.637], [0.34, 10.018, 20.88], [9.727, 8.268, 21.166], [1.199, 10.16, 17.108], [9.435, 1.227, 18.88], [0.338, 3.02, 20.878], [5.506, 8.296, 17.228], [6.748, 6.458, 16.91], [9.386, 4.722, 19.061], [3.063, 10.025, 20.682], [4.262, 10.017, 17.127], [1.813, 10.018, 22.268], [1.813, 6.517, 22.261], [7.063, 6.518, 22.269], [6.942, 1.101, 19.032], [5.365, 4.626, 17.258], [4.479, 8.27, 21.164], [2.808, 9.988, 18.533], [3.107, 8.27, 22.634], [8.098, 9.995, 18.534], [8.089, 6.462, 18.528], [9.36, 8.459, 14.487], [7.06, 3.017, 22.266], [6.358, 8.315, 15.212], [7.848, 2.939, 18.608], [10.403, 4.508, 17.247], [0.664, 1.269, 22.694], [6.928, 8.282, 18.654], [3.107, 4.767, 22.632], [9.726, 1.268, 21.166], [2.716, 3.061, 18.551], [5.916, 8.272, 22.694], [5.589, 3.017, 20.876], [9.149, 9.759, 16.728], [1.784, 1.22, 19.057], [8.847, 3.272, 16.892], [7.87, 9.632, 15.052], [3.065, 6.52, 20.678], [4.183, 1.356, 18.959], [5.591, 6.52, 20.879], [4.474, 1.267, 21.166], [0.666, 4.771, 22.691], [8.304, 5.832, 14.024], [8.314, 10.018, 20.683], [7.062, 10.018, 22.266], [9.725, 4.769, 21.166], [8.357, 8.268, 22.639], [6.568, 6.236, 14.745], [0.666, 8.266, 22.692], [2.969, 6.507, 18.605], [0.124, 8.328, 17.069], [4.208, 8.282, 19.037], [9.489, 8.352, 18.962], [5.349, 6.324, 13.225], [6.868, 4.739, 18.721], [8.313, 6.518, 20.683], [0.341, 6.518, 20.872], [5.915, 4.768, 22.691], [1.051, 2.781, 17.199], [9.595, 6.483, 17.136], [4.478, 4.768, 21.162], [5.913, 1.268, 22.692], [3.06, 3.014, 20.679], [3.106, 1.27, 22.642], [4.147, 4.746, 19.07], [8.311, 3.022, 20.682], [1.714, 8.078, 18.354], [5.593, 10.019, 20.873], [2.562, 3.927, 15.527], [7.365, 3.205, 15.654], [2.9, 5.682, 14.597], [1.669, 10.097, 10.633], [0.422, 1.175, 17.803], [1.642, 4.982, 18.348], [8.987, 7.23, 13.158], [3.713, 3.442, 16.894], [4.246, 6.581, 17.049], [0.683, 4.849, 15.427], [0.799, 6.336, 13.2], [5.531, 1.023, 17.714], [0.894, 8.778, 13.675], [6.249, 2.69, 17.234], [3.602, 6.454, 13.124], [1.18, 7.542, 15.491]]}, "structure_after_r2SCAN": {"cell_angstrom": [10.5, 10.5, 28.0], "elements": "O O O Si O O Si Si O O O O O O Si O O Si Si O O O Si O O Si Si Si Si O O O Si Si O O O O O O O O O Si O Si O O O O O O Si Si Si O Si O Si O Si O O Si O Si Si O O O O O O O Hf O O O Hf O O O Hf O O O O Hf Hf Hf O Hf Hf Hf O Hf Hf O Hf O Hf Hf O O O Hf Hf O O O O O Hf O O O Hf O O O Hf Hf O Hf O Hf Hf O O O O O O O O O Hf O O O O O O O Li Li O Li Ga O Ga O O O O Ga Li O Ga O", "tags": "0010101110110011100001100000111101010111100011001100110001111111000011002121222112111212221121211121112122122111121222122221211111122211222212121111111111111111", "positions_angstrom": [[1.993, 1.491, 8.9], [4.124, 2.274, 7.504], [3.606, 9.22, 10.378], [9.264, 4.665, 5.979], [8.938, 8.919, 9.991], [5.684, 2.677, 5.472], [4.811, 10.03, 9.55], [3.641, 4.086, 11.184], [8.11, 0.728, 10.575], [8.797, 4.752, 7.534], [9.98, 7.013, 11.45], [0.998, 5.878, 9.894], [2.145, 7.383, 7.964], [10.11, 0.345, 8.656], [6.43, 5.34, 10.557], [3.652, 0.214, 12.471], [3.309, 3.658, 9.698], [0.971, 0.713, 7.893], [4.201, 2.12, 5.898], [4.209, 0.537, 5.536], [8.827, 8.846, 5.989], [3.675, 2.729, 12.076], [8.654, 10.344, 9.298], [0.707, 1.694, 6.61], [6.186, 9.282, 5.968], [2.077, 8.446, 6.731], [9.853, 7.606, 6.299], [4.667, 9.713, 6.356], [4.543, 1.396, 11.748], [7.759, 8.226, 12.236], [7.767, 4.992, 11.399], [6.644, 4.722, 9.067], [0.854, 7.152, 8.928], [8.886, 3.812, 11.298], [7.365, 2.613, 7.603], [5.131, 4.635, 11.168], [4.688, 10.034, 7.945], [5.326, 8.746, 12.34], [2.849, 8.078, 12.738], [0.923, 8.456, 9.895], [6.081, 1.526, 12.179], [10.065, 7.369, 7.925], [2.804, 2.816, 5.325], [7.881, 3.848, 8.521], [4.605, 1.051, 10.135], [7.693, 1.195, 12.12], [1.689, 9.894, 7.336], [1.978, 3.761, 7.602], [10.373, 4.336, 11.633], [6.202, 6.917, 10.466], [3.549, 8.567, 6.056], [7.71, 10.076, 7.992], [1.366, 5.894, 14.654], [0.763, 5.698, 11.546], [2.926, 2.761, 8.471], [8.186, 3.61, 5.306], [1.425, 3.113, 6.216], [6.202, 9.392, 10.088], [10.187, 8.599, 10.969], [0.269, 9.613, 12.019], [6.48, 8.279, 11.295], [8.504, 2.599, 12.287], [7.927, 0.335, 13.472], [3.818, 9.144, 12.037], [9.304, 6.249, 5.563], [7.235, 2.443, 5.981], [7.643, 9.903, 6.382], [7.726, 0.898, 5.69], [8.801, 3.323, 9.74], [2.594, 5.232, 11.732], [0.268, 4.088, 5.646], [0.856, 7.983, 5.747], [8.373, 4.471, 22.491], [6.789, 10.05, 16.709], [1.829, 2.718, 22.115], [6.033, 4.204, 15.197], [8.371, 0.972, 22.486], [0.358, 9.72, 20.729], [9.744, 7.969, 21.016], [1.236, 9.871, 16.97], [9.46, 0.942, 18.738], [0.356, 2.721, 20.727], [5.506, 7.998, 17.102], [6.746, 6.156, 16.79], [9.398, 4.412, 18.901], [3.08, 9.726, 20.531], [4.294, 9.715, 16.984], [1.83, 9.72, 22.117], [1.83, 6.218, 22.11], [7.08, 6.219, 22.118], [6.947, 0.83, 18.917], [5.383, 4.336, 17.108], [4.496, 7.971, 21.013], [2.831, 9.704, 18.391], [3.124, 7.971, 22.483], [8.102, 9.732, 18.415], [8.096, 6.165, 18.39], [9.452, 8.35, 14.37], [7.077, 2.719, 22.115], [6.49, 8.059, 15.132], [7.867, 2.661, 18.467], [10.413, 4.22, 17.086], [0.681, 0.97, 22.543], [6.949, 8.009, 18.491], [3.124, 4.469, 22.481], [9.744, 0.97, 21.015], [2.73, 2.776, 18.393], [5.933, 7.973, 22.543], [5.606, 2.718, 20.725], [9.179, 9.501, 16.632], [1.802, 0.932, 18.917], [8.854, 2.986, 16.733], [7.909, 9.456, 14.962], [3.082, 6.221, 20.527], [4.203, 1.071, 18.797], [5.608, 6.221, 20.728], [4.491, 0.969, 21.015], [0.683, 4.472, 22.541], [8.38, 5.68, 13.935], [8.332, 9.72, 20.532], [7.079, 9.72, 22.115], [9.742, 4.47, 21.016], [8.374, 7.97, 22.489], [6.624, 5.985, 14.655], [0.683, 7.967, 22.542], [2.978, 6.215, 18.46], [0.135, 8.055, 17.009], [4.238, 7.98, 18.885], [9.499, 8.06, 18.834], [5.365, 6.257, 13.184], [6.874, 4.447, 18.589], [8.33, 6.22, 20.533], [0.358, 6.219, 20.721], [5.932, 4.469, 22.54], [1.058, 2.493, 17.061], [9.593, 6.2, 17.006], [4.495, 4.469, 21.011], [5.93, 0.969, 22.542], [3.077, 2.715, 20.528], [3.123, 0.971, 22.491], [4.16, 4.455, 18.909], [8.328, 2.723, 20.531], [1.731, 7.808, 18.275], [5.61, 9.721, 20.722], [2.583, 3.63, 15.334], [7.352, 2.868, 15.507], [2.918, 5.465, 14.474], [1.668, 10.11, 10.684], [0.442, 0.882, 17.659], [1.653, 4.7, 18.186], [9.004, 7.113, 13.094], [3.723, 3.158, 16.728], [4.253, 6.304, 16.891], [0.709, 4.58, 15.272], [0.81, 6.227, 13.142], [5.554, 0.75, 17.567], [0.825, 8.716, 13.701], [6.262, 2.416, 17.094], [3.618, 6.404, 13.102], [1.223, 7.265, 15.475]]}, "run_times": ["melt and quench of 2 cells with the learned potential PET-MAD, 64 runs (160 atoms): 3,092 to 6,317 s each on 4 vCPUs (AMD EPYC, Intel Xeon).", "r²SCAN relaxation, 128 runs (160 atoms): 94 to 675 s each on 16 vCPUs (AMD EPYC, Intel Xeon).", "HSE06 single point, 4 runs (160 atoms): 408 to 799 s each on 16 vCPUs (AMD EPYC, Intel Xeon)."]}